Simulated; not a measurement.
{"material": "amorphous GeO₂", "defect": "Ga in place of Ge", "method": "These results are calculated by density functional theory, in the hybrid HSE06 unless a key names another functional. The film is modelled by 6 periodic cells, with no surface, which were chosen from 11 for a low energy and a wide gap. First the learned potential PET-MAD-S 1.6 quenched them from the melt at about 60 K/ps, with springs to keep hot anions from pairing. r²SCAN then aged each by keeping whichever of over 100 local disturbances lowered it, and r²SCAN+rVV10 relaxed it to zero stress. Plain r²SCAN then relaxed its atoms once more. Each site is a random Ge atom of a cell. The film only relaxes about the defect, and isn't melted or annealed with it, so an impurity that was there during growth may be bonded otherwise. Our plane-wave PAW DFT code relaxed each charge at fixed volume and spin, first in r²SCAN (500 eV) from distorted starts and from the neighbouring charges' structures, and then in HSE06 (450 eV) from the best of those, at the k-point (¼, ¼, ¼), with Γ too for the band edges. Spin–orbit coupling and zero-point motion are left out. Charged cells have Kumagai and Oba's correction, and vertical levels that of Gake et al., both in our own code, with the film's dielectric constants from perturbation theory in r²SCAN, at Γ in one to three of its cells.", "known_error": "In our tests, mostly on vacancies, H and main-group guests in oxides and nitrides, a site's thermodynamic level in HSE06 moved by 0.05 eV in VASP at the same structures (root mean square), by 0.2 in a cell four times as large, and by 0.2 with 60% more starts, which moved a mean of six sites by 0.1. Most hardly moved, and a few by 1 eV or more. Those starts moved HSE06's vertical levels by 0.4 eV, and formation energies in both HSE06 and r²SCAN by 0.2, apart from two sites in Si₃N₄. Where we compared them, HSE06's gaps of such cells lay from about 1.5 eV under measured ones (SiO₂ and AlN) to about 1 over (Nb₂O₅), so whether a level near an edge is in a real film's gap isn't settled.", "check_against_measurements": "In HSE06, eleven vertical levels in amorphous oxides were 0.9 eV from measured absorption, photoemission and detrapping energies (root mean square), which misses our bar of 0.6, though an absorption also has the attraction that these leave out. The error in a change was 1.2 eV, against 2.1 for predicting none. HSE06's thermodynamic levels in two silicate glasses failed against redox potentials in melts: under 80% of pairs were in order, and changes were worse than predicting none. A melt compensates each charge and these cells don't, and the errors follow the defect's charge, by about 1 eV for each unit.", "definitions": "A level is the Fermi level at which two relaxed charges are equal in energy, whatever barrier lies between them. A vertical level keeps the atoms of its first charge, and has no attraction between electron and hole. Each method's edges are its own highest filled and lowest empty levels of the same cell with nothing added. They can be tail states, and they and the film's own traps can lie on the miscoordinated atoms that a fast quench leaves. U is the level at which a charge gains an electron less that at which it loses one. It is given only at sites where every carrier is on or beside the defect, and the spin on the Ga changes in both steps with no bond between anions made or broken, so its mean needn't be the difference of the mean levels. A carrier counts as spread if under about half of it lies in a sphere of 15 atoms' volume. So small a cell can't hold a shallow, hydrogen-like state. A state with no unpaired electron is spin-restricted. Each method has its own state of each charge, which is the lowest that it found, except that one with a spread carrier has to be 0.7 eV lower to count, and one with a carrier trapped elsewhere 0.5 eV. Charges that weren't tried can be lower, as the film itself can trap further carriers. A bond is any contact within 0.45 Å of the covalent radii's sum that no third atom bridges at over 80°. Formation energies have the Fermi level at the method's own valence edge, and exchange atoms with α-Ga and Ge. They leave out what the glass itself gained, where undoing the defect shows a gain. If the Ga held all the change, its formal valence would be the charge plus 4. An atom's spin or share is that in its Voronoi cell.", "charges_tried": ["0", "−1", "−2"], "charges_left_out_as_too_large_for_the_cell": ["−3"], "site": "3 of 6", "place_angstrom": [2.0, 2.02, 1.75], "bonds_of_the_Ge_that_was_there_in_r2scan": "O at 1.73, O at 1.74, O at 1.75, O at 1.78 Å", "the_host_cells_atoms_by_number_of_bonds_in_r2scan": {"Ge": {"4": 36}, "O": {"2": 72}}, "structure_before_relaxing_made_from_the_r2scan_host": {"lattice_angstrom": [[11.871, 0.337, -0.143], [0.337, 11.503, -0.163], [-0.143, -0.163, 11.832]], "positions_angstrom": {"Ge1": [6.49, 5.72, 2.57], "Ge2": [10.63, 5.95, 10.09], "Ge3": [8.64, 4.11, 6.23], "Ge4": [8.66, 0.97, 2.35], "Ge5": [1.53, 6.76, 9.7], "Ge6": [4.38, 7.47, 6.93], "Ge7": [0.75, 2.35, 8.6], "Ge8": [7.07, 1.89, 9.2], "Ge9": [11.28, 3.76, 1.53], "Ge10": [10.43, 9.79, 6.23], "Ge11": [10.94, 9.11, 3.03], "Ge12": [4.74, 0.14, 9.96], "Ge13": [5.95, 2.52, 6.36], "Ge14": [2.96, 2.74, 10.77], "Ge15": [10.2, 1.43, 7.1], "Ge16": [7.87, 9.61, 2.32], "Ge17": [10.35, 2.69, 4.35], "Ge18": [2.46, -0.08, 8.07], "Ge19": [8.98, 5.79, 0.71], "Ge20": [9.36, 3.16, 10.89], "Ge21": [9.09, 7.11, 7.65], "Ge22": [11.99, 11.28, 1.02], "Ge23": [6.32, 7.17, 9.45], "Ge24": [1.17, 9.81, 10.39], "Ge25": [5.7, 9.36, 11.66], "Ge26": [5.48, 4.32, 10.56], "Ge27": [6.53, 2.87, 1.51], "Ge28": [1.08, 4.96, 7.02], "Ge29": [4.41, 2.28, 3.77], "Ge30": [5.75, 7.99, 4.33], "Ge31": [1.73, 9.08, 6.42], "Ge32": [0.99, 6.77, 4.46], "Ge33": [3.48, 6.62, 2.73], "Ge34": [3.84, 4.47, 5.81], "Ge35": [3.2, 8.12, 0.17], "O36": [11.49, 7.48, 3.33], "O37": [11.06, 1.67, 5.58], "O38": [2.1, 1.61, 7.77], "O39": [6.76, 9.13, 3.55], "O40": [5.52, 8.43, 6.01], "O41": [2.46, 7.19, 1.43], "O42": [9.08, 2.77, 7.31], "O43": [4.82, 8.44, 0.72], "O44": [2.28, 10.72, 6.39], "O45": [10.09, 0.27, 1.73], "O46": [4.38, 3.99, 4.21], "O47": [9.88, 4.24, 5.01], "O48": [7.93, 7.46, 8.9], "O49": [0.08, 3.75, 7.76], "O50": [7.67, 6.58, 1.54], "O51": [3.05, 7.05, 10.5], "O52": [8.33, 4.36, -0.11], "O53": [6.54, 6.42, 4.16], "O54": [0.44, 5.8, 10.69], "O55": [4.79, 3.66, 7.03], "O56": [0.74, 8.33, 9.57], "O57": [7.11, 3.57, 5.57], "O58": [8.68, 1.9, 9.9], "O59": [10.59, 2.71, 0.29], "O60": [4.82, 10.84, 11.33], "O61": [4.43, 10.92, 8.32], "O62": [7.86, 1.84, 1.06], "O63": [2.23, 5.81, 3.68], "O64": [4.19, 7.98, 3.56], "O65": [1.06, 0.57, 1.58], "O66": [0.29, 6.03, 5.89], "O67": [5.19, 6.67, 8.23], "O68": [9.32, 8.48, 6.59], "O69": [6.66, 1.46, 7.54], "O70": [6.44, 0.49, 10.02], "O71": [2.78, 1.84, 3.31], "O72": [0.3, 9.51, 2.17], "O73": [10.33, 5.21, 1.71], "O74": [7.35, 9.62, 0.65], "O75": [1.84, 11.0, 9.33], "O76": [2.95, 8.32, 7.47], "O77": [11.46, 2.91, 3.05], "O78": [10.56, 6.72, 8.52], "O79": [6.13, 5.95, 10.69], "O80": [3.72, 4.3, 10.41], "O81": [9.85, 11.31, 6.92], "O82": [3.98, 1.7, 9.82], "O83": [1.92, 5.91, 8.23], "O84": [11.67, 10.81, 11.13], "O85": [1.7, 8.34, 4.85], "O86": [10.59, 10.02, 4.5], "O87": [3.21, 2.17, 0.51], "O88": [3.9, 6.21, 5.83], "O89": [6.46, 3.53, 9.34], "O90": [1.13, 3.53, 1.41], "O91": [9.57, 6.65, 11.31], "O92": [7.99, 11.25, 2.85], "O93": [11.98, 9.39, 6.93], "O94": [5.69, 3.48, 0.15], "O95": [11.3, 1.53, 8.46], "O96": [8.88, 1.99, 3.73], "O97": [5.07, 1.51, 5.2], "O98": [4.82, 5.72, 2.0], "O99": [5.89, 8.75, 10.04], "O100": [9.41, 8.8, 2.23], "O101": [2.19, 4.01, 6.08], "O102": [1.3, 2.78, 10.2], "O103": [5.44, 1.89, 2.43], "O104": [2.25, 9.48, 11.74], "O105": [10.28, 4.25, 9.87], "O106": [7.13, 4.12, 2.59], "O107": [8.41, 5.7, 6.88], "Ga108": [2.0, 2.02, 1.75]}}, "gap_in_hse06_ev": 5.15, "gap_in_r2scan_ev": 3.84, "levels": [{"charges": "0/−1", "above_valence_edge_in_hse06_ev": 1.9, "below_conduction_edge_in_hse06_ev": 3.25, "above_valence_edge_in_r2scan_ev": 1.12, "notes_on_hse06": ["Here the spin changes on the atoms beside the Ga, and hardly on the Ga itself."]}, {"charges": "−1/−2", "above_valence_edge_in_hse06_ev": 6.15, "below_conduction_edge_in_hse06_ev": -1.0, "above_valence_edge_in_r2scan_ev": 5.04, "notes_on_hse06": ["Here it lies above the conduction edge, so charge −2 is at best metastable.", "Here a carrier lies mainly on the film's atoms beyond the defect's first neighbours at charge −2, in a trap that the film has anyway or that the defect made."]}], "vertical_levels": [{"from_charge": "0", "to_charge": "−1", "above_valence_edge_in_hse06_ev": 3.96, "below_conduction_edge_in_hse06_ev": 1.19}, {"from_charge": "−1", "to_charge": "0", "above_valence_edge_in_hse06_ev": 0.57, "below_conduction_edge_in_hse06_ev": 4.58}], "states_in_hse06": [{"charge": "0", "unpaired_electrons": 1, "carriers": "on or beside the defect", "lowest_of_the_charges_tried_at_fermi_levels": "below 1.90 eV", "formation_energy_in_r2scan_ev": 1.63, "bonds_of_the_added_Ga": "O at 1.79, O at 1.79, O at 1.89, O at 1.97 Å", "atoms_with_most_spin": [{"atom": "O87", "spin": 0.67, "from_the_added_atom_angstrom": 2.0, "bonds": "Ge at 1.78, Ga at 1.97 Å"}, {"atom": "O90", "spin": 0.28, "from_the_added_atom_angstrom": 1.9, "bonds": "Ge at 1.74, Ga at 1.89 Å"}], "other_minima": [{"uncorrected_energy_over_this_in_hse06_ev": 0.36, "unpaired_electrons": 1}], "unpaired_electrons_tried_in_either_method": [1], "starts": {"HSE06": 3, "r²SCAN": 13}, "largest_force_ev_per_angstrom": 0.014, "relaxed_positions_of_atoms_that_moved_over_0.15_angstrom": {"Ge12": [4.63, 0.2, 10.21], "Ge14": [2.8, 2.91, 10.84], "Ge25": [5.78, 9.23, 11.67], "O38": [2.15, 1.68, 7.95], "O39": [6.93, 9.07, 3.65], "O44": [2.4, 10.78, 6.47], "O45": [10.01, 0.3, 1.53], "O51": [3.0, 6.89, 10.59], "O55": [4.78, 3.5, 6.96], "O59": [10.65, 2.82, 0.15], "O60": [5.03, 10.78, 11.52], "O61": [4.41, 11.05, 8.52], "O65": [1.01, 0.64, 1.3], "O70": [6.23, 0.83, 10.15], "O71": [2.81, 1.6, 3.53], "O72": [0.32, 9.67, 2.27], "O74": [7.43, 9.35, 0.66], "O75": [1.65, 10.92, 9.23], "O77": [11.37, 2.74, 2.91], "O80": [3.77, 4.17, 10.13], "O82": [3.37, 1.33, 10.51], "O84": [11.65, 10.59, 11.16], "O87": [2.93, 3.04, 0.79], "O90": [1.1, 3.7, 1.66], "O92": [7.88, 11.23, 2.67], "O96": [8.87, 1.84, 3.74], "O97": [5.32, 1.43, 5.09], "O102": [1.18, 3.0, 10.22], "O103": [5.26, 1.88, 2.28], "O104": [2.4, 9.47, 11.58], "O105": [10.14, 4.34, 9.76], "O107": [8.58, 5.78, 6.71], "Ga108": [1.85, 2.01, 2.08]}}, {"charge": "−1", "unpaired_electrons": 0, "lowest_of_the_charges_tried_at_fermi_levels": "above 1.90 eV", "formation_energy_in_r2scan_ev": 2.75, "correction_included_in_hse06_ev": 0.32, "bonds_of_the_added_Ga": "O at 1.82, O at 1.83, O at 1.83, O at 1.89 Å", "unpaired_electrons_tried_in_either_method": [0], "starts": {"HSE06": 2, "r²SCAN": 8}, "largest_force_ev_per_angstrom": 0.012, "relaxed_positions_of_atoms_that_moved_over_0.15_angstrom": {"Ge4": [8.7, 1.01, 2.18], "Ge9": [11.39, 3.87, 1.51], "Ge16": [7.84, 9.76, 2.4], "Ge17": [10.47, 2.78, 4.27], "O39": [6.64, 9.35, 3.57], "O45": [9.83, 0.07, 1.32], "O53": [6.6, 6.58, 4.11], "O59": [10.5, 2.75, 0.45], "O65": [0.75, 0.6, 1.76], "O71": [2.78, 1.72, 3.41], "O72": [0.13, 9.46, 2.09], "O74": [7.31, 9.79, 0.74], "O77": [11.66, 3.26, 3.14], "O87": [3.2, 2.02, 0.46], "O90": [1.17, 3.58, 1.23], "O92": [8.1, 11.38, 2.93], "O94": [5.62, 3.62, 0.29], "O96": [9.12, 2.13, 3.42], "O100": [9.27, 8.77, 2.38]}}, {"charge": "−2", "unpaired_electrons": 1, "carriers": "some trapped elsewhere in the film", "formation_energy_in_r2scan_ev": 7.79, "correction_included_in_hse06_ev": 1.11, "bonds_of_the_added_Ga": "O at 1.82, O at 1.83, O at 1.83, O at 1.87 Å", "atoms_with_most_spin": [{"atom": "Ge21", "spin": 0.44, "from_the_added_atom_angstrom": 8.7, "bonds": "O at 1.79, O at 1.84, O at 1.90, O at 1.91 Å"}, {"atom": "O107", "spin": 0.17, "from_the_added_atom_angstrom": 8.6, "bonds": "Ge at 1.71, Ge at 1.91 Å"}, {"atom": "O68", "spin": 0.13, "from_the_added_atom_angstrom": 8.7, "bonds": "Ge at 1.71, Ge at 1.90 Å"}], "unpaired_electrons_tried_in_either_method": [1], "starts": {"HSE06": 4, "r²SCAN": 12}, "largest_force_ev_per_angstrom": 0.012, "relaxed_positions_of_atoms_that_moved_over_0.15_angstrom": {"Ge2": [10.43, 5.95, 9.95], "Ge3": [8.46, 3.91, 6.34], "Ge4": [8.71, 1.04, 2.19], "Ge5": [1.36, 6.79, 9.77], "Ge7": [0.85, 2.3, 8.49], "Ge8": [7.11, 1.78, 9.29], "Ge9": [11.34, 3.99, 1.5], "Ge13": [5.89, 2.32, 6.42], "Ge16": [7.86, 9.8, 2.51], "Ge17": [10.42, 2.95, 4.3], "Ge18": [2.58, -0.09, 7.98], "Ge19": [8.88, 5.84, 0.59], "Ge21": [8.95, 6.91, 7.28], "Ge22": [11.84, 11.33, 0.91], "Ge27": [6.43, 2.91, 1.65], "Ge29": [4.28, 2.19, 3.88], "Ge30": [5.82, 8.1, 4.43], "Ge33": [3.5, 6.74, 2.84], "O37": [11.07, 1.81, 5.45], "O38": [2.22, 1.58, 7.67], "O39": [6.72, 9.38, 3.74], "O41": [2.46, 7.36, 1.6], "O42": [9.09, 2.61, 7.36], "O44": [2.42, 10.7, 6.3], "O45": [9.79, 0.09, 1.27], "O47": [9.68, 4.28, 5.14], "O48": [7.87, 7.5, 8.59], "O51": [2.86, 6.97, 10.66], "O53": [6.66, 6.59, 4.15], "O54": [0.18, 5.92, 10.7], "O57": [7.13, 3.12, 5.51], "O59": [10.47, 2.79, 0.51], "O60": [4.76, 10.7, 11.24], "O62": [7.66, 1.84, 1.05], "O64": [4.25, 8.07, 3.68], "O65": [0.65, 0.69, 1.86], "O67": [5.03, 6.85, 8.45], "O68": [9.29, 8.59, 6.45], "O69": [6.61, 1.35, 7.66], "O72": [0.11, 9.46, 1.93], "O73": [10.34, 5.43, 1.47], "O74": [7.2, 9.88, 0.91], "O75": [1.98, 10.97, 9.24], "O77": [11.58, 3.6, 3.21], "O78": [10.42, 6.58, 8.34], "O81": [9.91, 11.35, 6.75], "O83": [1.79, 5.95, 8.31], "O84": [11.76, 10.98, 10.99], "O86": [10.81, 10.07, 4.41], "O87": [3.15, 2.02, 0.45], "O88": [4.14, 6.18, 5.88], "O89": [6.46, 3.38, 9.51], "O90": [1.12, 3.63, 1.22], "O91": [9.26, 6.66, 11.07], "O92": [8.19, 11.41, 3.03], "O94": [5.58, 3.66, 0.36], "O95": [11.44, 1.45, 8.28], "O96": [9.19, 2.23, 3.32], "O97": [4.88, 1.38, 5.34], "O98": [4.81, 5.8, 2.14], "O99": [6.25, 8.69, 10.22], "O100": [9.28, 8.8, 2.4], "O101": [2.28, 4.1, 6.23], "O103": [5.42, 1.89, 2.6], "O107": [8.02, 5.25, 7.29]}}]}